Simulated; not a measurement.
{"formula": "LiLa4NiO8", "space_group": "Cmmm", "property": "surface energy and band edges", "of": {"face": "(1 3 1)", "termination": "half a plane of O, with 2 La at 1.16 Å beneath it as cut"}, "method": {"name": "r²SCAN+U (U = 2.4 eV on Ni) on a slab, with HSE06 for the band edges that are marked so", "program": "dft", "known_error": "Magnets with a gap are untested, and on ten faces of other crystals ionisation energies were on average 0.8 eV too low in r²SCAN and 0.4 eV off in HSE06, and up to 1.7 and 1.1 too low. No slab in those tests had a U."}, "notes": ["The slab was started in the crystal's magnetic order, and no other was tried at the face.", "The band edges are the crystal's own, and leave out the face's states in the gap.", "The moments are sizes, for each element's outermost atoms, however deep those lie. Each is within a sphere whose radius is about 0.4 of its atom's shortest bond, so a change in that bond at the face changes the value by that alone.", "The cut leaves half of one plane on each side, and a face that ends in a whole plane can have very different values.", "The cut breaks 28.0 La–O (2.42 to 2.72 Å), 3.1 Li–O (2.31 Å) and 3.1 Ni–O (1.84 Å) bonds per nm², for the two new faces together.", "In the slab's middle, the orbitals that have a U started from the crystal's own filling. Near its faces they went on from a thinner slab's, which had started from that too. The free atoms were slightly shaken. The outer ions' other fillings weren't searched, and one may lie lower.", "The slab is bare and stoichiometric. A learned potential (PET-OMat) chose its cut and starting positions, from which r²SCAN+U relaxed it, with its middle held. A reconstruction may have been missed.", "The remaining notes are on the crystal's structure and ground state.", "In our tests on oxides, the gap in r²SCAN with a U missed measured ones by 0.5 eV on average, and was about as often too wide as too narrow.", "r²SCAN+U can choose the wrong magnetic order, or give one to a crystal that really has none."], "caution": "Some of these results are doubtful; see the notes after them.", "values": {"surface_energy_J_per_m2": 1.1, "ionisation_energy_eV": 5.57, "electron_affinity_eV": 3.44, "ionisation_energy_hse06_eV": 6.33, "electron_affinity_hse06_eV": 2.69, "gap_at_face_eV": 1.43, "filled_surface_states_above_valence_top_eV": 0.2, "empty_surface_states_below_conduction_bottom_eV": 0.5, "tensile_surface_stress_averaged_over_directions_N_per_m": 0.5, "outer_atoms_move_out_from_slab_middle_A": {"O": {"least": -0.62, "greatest": -0.45}}, "moment_within_spheres_of_topmost_atoms_μB": {"Ni": 0.89}, "their_moment_within_spheres_in_the_crystal_μB": {"Ni": 0.89}}, "structure": {"cell": {"a": 5.312, "b": 12.866, "c": 5.315}, "sites": [["Li", "2a", 0, 0, 0], ["La", "4i", 0, 0.3628, 0], ["La", "4j", 0, 0.1364, 0.5], ["Ni", "2c", 0.5, 0, 0.5], ["O", "4i", 0, 0.1799, 0], ["O", "4j", 0, 0.3244, 0.5], ["O", "8o", 0.2543, 0, 0.2565]], "relaxed_in": "r²SCAN+U (U = 2.4 eV on Ni)", "starting_structure": "a calculated one from the Materials Project", "slab": {"atoms": 84, "thickness_A": 17.0, "surface_cell": {"a": 7.51, "b": 8.76, "gamma": 77.6}}}, "ground_state": {"method": "r²SCAN+U", "program": "dft", "energy_above_hull_meV_per_atom": 0, "magnetic_order": "antiferromagnetic"}, "notes_on_the_results": {"notes": ["Relaxing moves O atoms by up to 2.7 Å, so the values are of a face that has rearranged, and may no longer end as it was cut.", "In HSE06 the crystal and the slab may have their open shells in different states, so its band edges are less sure.", "The surface stress isn't converged with thickness: a thinner slab gives 0.3 N/m.", "Another cut of this face gives 1.1 J/m²."]}, "run_times": {"this_property": ["The learned potential PET-OMat, first guess at the structure, which DFT may not use (28 atoms): 11 s on 4 vCPUs (AMD EPYC).", "The learned potential PET-OMat, screening and relaxations of candidate slabs, 4 runs: from 91 s (at most 96 atoms, 1 face) to 6.7 min (at most 200 atoms, 7 faces) on 16 vCPUs (AMD EPYC), summing to 13 min.", "r²SCAN+U relaxation in a fixed cell, 11 runs (spin-polarised): from 50 s (28 atoms, 36 k-points, 5 steps) to 5.8 min (140 atoms, 4 k-points, cell with vacuum, 7 steps) on 16 vCPUs (AMD EPYC), summing to 27 min.", "r²SCAN+U single point, 17 runs (spin-polarised): from 8 s (28 atoms, 36 k-points) to 18 min (140 atoms, 9 k-points, cell with vacuum) on 16 vCPUs (AMD EPYC), summing to 40 min.", "r²SCAN+U single point (140 atoms, 49 k-points, spin-polarised, cell with vacuum): 29 min on 32 vCPUs (AMD EPYC).", "r²SCAN+U single point with band energies, 4 runs (9 k-points, bands at 20 k-points, spin-polarised, cell with vacuum): from 3.9 min (84 atoms) to 13 min (140 atoms) on 16 vCPUs (AMD EPYC), summing to 26 min.", "r²SCAN+U single point with band energies (28 atoms, 18 k-points, bands at 1 k-point, spin-polarised): 22 s on 4 vCPUs (AMD EPYC).", "HSE06 single point with band energies (28 atoms, 18 k-points, bands at 4 k-points, spin-polarised): 55 s on 16 vCPUs (AMD EPYC).", "HSE06 single point, 3 runs (56 atoms, 4 k-points, spin-polarised, cell with vacuum): 75 min to 2.1 h each on 16 vCPUs (AMD EPYC), summing to 5.4 h.", "HSE06 single point (84 atoms, 4 k-points, spin-polarised, cell with vacuum): 4.4 h on 32 vCPUs (AMD EPYC).", "Together these used 272 vCPU-hours.", "These runs were for 5 cuts of its faces together."]}}